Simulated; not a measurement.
{"formula": "SmCu2In", "space_group": "Fm-3m", "property": "surface energy and work function", "of": {"face": "(1 0 0)", "terminations": ["2 Cu, with SmIn at 1.67 Å beneath it as cut", "SmIn, with 2 Cu at 1.67 Å beneath it as cut"]}, "method": {"name": "r²SCAN on a slab", "program": "our DFT code", "known_error": "In our r²SCAN tests, work functions were 0.2 eV too low on average and up to 0.7 (37 faces of 16 crystals), and five elements' mean surface energies within 21% of measurement; compounds' are untested."}, "notes": ["The surface stress is rough: in our test on one face of a metal, it went from 0.8 to 1.9 N/m with the mesh and the thickness.", "The cut breaks 18.0 Cu–In (2.89 Å), 18.0 Sm–Cu (2.89 Å), 9.0 Cu–Cu (3.33 Å) and 9.0 Sm–In (3.33 Å) bonds per nm², for the two new faces together.", "The slab's two sides differ, so its energy and stress are their means, and any pair of numbers is in the order of the terminations.", "The slab is bare and stoichiometric. A learned potential (PET-OMat) chose its cut and starting positions, from which r²SCAN relaxed it, with its middle held. A reconstruction may have been missed, and no other thickness was tried.", "The remaining notes are on the crystal's structure and ground state.", "Sm is calculated as trivalent, with its 4f electrons held in the core, so their moment and levels are left out. Its PAW file is pslibrary's, regenerated with an added f projector that was set by agreement with VASP."], "values": {"mean_surface_energy_J_per_m2": 1.26, "work_function_eV": [3.94, 3.51], "mean_tensile_surface_stress_averaged_over_directions_N_per_m": 1.7, "outer_atoms_move_out_from_slab_middle_A": [{"Cu": -0.06}, {"Sm": 0.06, "In": -0.1}]}, "structure": {"cell": {"a": 6.669}, "sites": [["Sm", "4a", 0, 0, 0], ["Cu", "8c", 0.25, 0.25, 0.25], ["In", "4b", 0.5, 0.5, 0.5]], "relaxed_in": "r²SCAN", "starting_structure": "a measured one from the Crystallography Open Database", "slab": {"atoms": 40, "thickness_A": 16.7, "surface_cell": {"a": 6.67, "b": 6.67, "gamma": 90.0}}}, "ground_state": {"method": "r²SCAN", "program": "our DFT code", "energy_above_hull_meV_per_atom": 24, "magnetic_order_without_4f_moments": "none"}, "notes_on_the_results": {"notes": ["Relaxing forms new Cu–Cu bonds of 2.49 Å in place of severed ones, and doubles the face's cell."]}, "run_times": {"this_property": ["The learned potential PET-OMat, first guess at the structure, which DFT may not use (4 atoms): 9 s on 4 vCPUs (AMD EPYC).", "The learned potential PET-OMat, screening and relaxations of candidate slabs, 3 runs (at most 112 atoms): from 38 s (1 face) to 2.5 min (8 faces) on 16 vCPUs (AMD EPYC), summing to 4.0 min.", "Our DFT code, r²SCAN relaxation in a fixed cell, 3 runs (cell with vacuum): from 13 s (16 atoms, 64 k-points, 4 steps) to 1.7 min (28 atoms, 48 k-points, 5 steps) on 16 vCPUs (Intel Xeon), summing to 3.3 min.", "Our DFT code, r²SCAN single point, 3 runs (cell with vacuum): from 29 s (16 atoms, 144 k-points) to 3.5 min (40 atoms, 81 k-points) on 16 vCPUs (Intel Xeon), summing to 4.7 min.", "Our DFT code, r²SCAN single point, 3 runs: from 35 s (4 atoms, 2,448 k-points) to 71 s (4 atoms, 3,024 k-points) on 4 vCPUs (Intel Xeon), summing to 2.9 min.", "Together these used 3.4 vCPU-hours.", "These runs were for 3 cuts of its faces together."]}}